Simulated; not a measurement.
{"step": "MoO2Cl2* + H* → MoO2Cl* + HCl*", "face": "tetragonal MoSi₂(110)", "about": "Part of a network of reactions for the thermal atomic layer deposition of MoSi2 on itself. The slab was cut from the crystal at rev-vdW-DF2's lattice (a = 3.215, c = 7.867 Å), and is 6.8 Å thick, with its lowest 50% of atoms held and Mo and Si outermost. In rev-vdW-DF2 its surface energy is 8% above that of the lowest face that was tried, (112), at chemical potentials midway between those of the film's equilibria with its two neighbouring solids. In rev-vdW-DF2's tests of this slab with Cl, CO and an adatom, a finer k-mesh than the energies' moved an energy of adsorption by up to 0.005 eV (0.2%), a wider cell (where the site was the same) by 0.007 eV (0.3%), and more held layers by 0.04 eV (2.1%), where the percentages are of those energies' mean size. The film is taken to be this form of the crystal, though it may grow in another, or be amorphous.", "method": "Plane-wave PAW DFT in our DFT code. rev-vdW-DF2 made the structures and vibrations, from starts that learned potentials proposed, and r²SCAN+rVV10, optB88-vdW and RPBE are single points on those structures. optB88-vdW is close kin to rev-vdW-DF2, so their agreement shows little, and RPBE has no dispersion, so it binds large fragments too weakly. A star marks what is adsorbed. Each fragment is alone in its cell on a clean face, where a film that grows is crowded and rough. Energies are electronic, with no zero-point energy unless they say so. The slab is Mo28Si56, with its lowest 42 atoms held, in a cell of 1.25 nm² by 22.5 Å, with a dipole correction. Its k-mesh is 2×2 shifted for structures and 3×3 for energies, which are extrapolated from a Gaussian smearing of 0.2 eV. Each energy had a search for lower electronic states. rev-vdW-DF2's also tested for a magnet, and the other methods have spin only where it found one. Wavenumbers are with the slab held still, so by the reduced mass the stretch of a bond to one of its atoms is too low, by up to about half where that atom is much the lighter. Reactants and products are each at their lowest found, and apart, from runs that aren't among those timed here. For a metal complex that any cycle doses, a whole silane, H2, O2, O3 and N2O, that is only among the forms in which it lands from the gas. Atoms count as bonded within 1.22 times the sum of their covalent radii plus 0.1 Å, and hollows of different stacking aren't told apart.", "search": "The learned potential PET-MAD began 18 scans and 40 guesses with the bonds half made, and refined the lowest, which it also tried at 24 other places. Another learned potential climbed from 32 copies of the lowest tops. DFT tried 3 of the lowest paths, and a lower one may exist. Moves between sites and conformers are taken to be faster than the step. One calculator jumped between all these structures, which is the likely cause of any warning on its trajectory's energy.", "known_errors": ["Against 15 barriers of small molecules on Ru, Rh, Ir and NiAl, derived from measurements (three are those of functionals that match molecular beams, one of them RPBE), the mean absolute error was 0.41 eV (46% of the mean size) in rev-vdW-DF2, 0.50 (55%) in r²SCAN+rVV10, 0.35 (39%) in optB88-vdW and 0.16 (18%) in RPBE. On average rev-vdW-DF2 put the 7 from the gas 0.56 eV (77%) too low, the 5 splittings on the surface 0.29 eV (31%) too low and the 3 recombinations 0.28 eV (22%) too high. In rev-vdW-DF2, 29 differences between them of over 0.2 eV (0.87 on average) were 58% off, and 86% had the right sign. So rev-vdW-DF2 missed our pass mark (0.2 eV and 25%, with differences under 50% off and 85% right in sign). RPBE met it. Trends between faces are barely tested. No measured case had a halogen, a precursor or a large ligand, or was on Mo or a silicide.", "In all 26 whole reactions that were checked against tabulated enthalpies (of metal halides, carbonyls and RuO₄), all four methods put the way from the gaseous precursor to the film too far uphill, by a mean 1.6 to 1.9 eV a molecule (47% to 57% of the mean size). Their spread doesn't show this error, and how it's shared among the steps is unknown.", "A random 162 steps were searched again on PET-MAD alone, about three times as hard and from another seed. In rev-vdW-DF2 its top was over 0.1 eV lower (about 14% of a typical barrier) in 24, and that much higher in 11. Only 10 of the lower ones were converged saddles that lead to the products, and those were at most 0.5 eV lower.", "As a test of the program alone, VASP made r²SCAN+rVV10 single points on the same structures for 1099 steps of smaller fragments without spin. Its barriers differed from our DFT code's by a mean 0.004 eV (0.6% of their mean size), and by at most 0.03."], "outcome": "On the lowest proposed path DFT couldn't converge this step's saddle, so the barrier is only an estimate, which may be too high or too low. The top is no stationary point: DFT relaxed it with its reacting coordinates held where PET-MAD's path was highest, and with springs on any other bond within the adsorbate that was about to part. ", "reaction_energy_eV": {"rev-vdW-DF2": 1.24, "r²SCAN+rVV10": 1.31, "optB88-vdW": 1.31, "RPBE": 1.02, "range": "0.29 eV, 24% of their mean size (0.07 eV without RPBE)", "signs": "agree"}, "in_rev-vdW-DF2": {"apart": {"MoO2Cl2*": "Mo to 2 Mo and 2 Si; Cl to 1 Mo (×2); O to 1 Si; O to 1 Mo", "H*": "H to 1 Mo", "MoO2Cl*": "Mo to 2 Mo and 2 Si; Cl to 1 Mo; O to 1 Mo (×2)", "HCl*": "Cl to 1 Mo"}, "at_the_top": {"bonds_to_the_slab_Å": {"Mo1–Si(s)": [2.41, 2.75], "Mo1–Mo(s)": [2.84, 3.18], "Cl2–Mo(s)": [2.82], "Cl3–Mo(s)": [2.58], "O5–Mo(s)": [2.02]}, "own_bonds_Å": {"Mo1–Cl3": 2.41, "Mo1–O4": 1.72, "Mo1–O5": 1.87, "Cl2–H6": 1.34}, "bader_charge_e": -0.92, "bader_charges_e": {"Mo1": 1.49, "Cl2": -0.32, "Cl3": -0.58, "O4": -0.8, "O5": -0.97, "H6": 0.26}, "work_function_eV": {"clean": 4.45, "with_it": 4.84}, "d_band_centre_of_the_bonded_atoms_when_clean_eV": -0.11, "largest_move_of_a_slab_atom_Å": 0.19, "wavenumbers_cm-1": "299i 166i 61 69 76 90 103 110 121 176 186 228 267 325 421 647 875 2289", "structure_Å": "Mo1 0.00 0.00 2.03; Cl2 1.31 -4.28 2.74; Cl3 -1.83 -1.49 2.55; O4 -0.58 1.50 2.64; O5 1.87 0.09 2.07; H6 0.19 -4.59 2.07; Si(s) -0.54 1.01 -0.09; Si(s) 0.35 -1.74 -0.08; Mo(s) -2.18 -1.13 0.01; Mo(s) 2.03 0.35 0.08; Mo(s) 1.22 -4.12 -0.08"}}, "run_times": ["a search for a fragment's poses with the learned potential PET-MAD (89 atoms): 1,007 s on 16 vCPUs (Intel Xeon).", "a search for a step's saddles with the learned potential PET-MAD (90 atoms): 2,576 s on 16 vCPUs (Intel Xeon).", "rev-vdW-DF2 search for a saddle and its ends in our DFT code, with the learned potential PET-MAD choosing the steps, 2 runs (90 atoms): 599 to 8,692 s each on 16 vCPUs (AMD EPYC, Intel Xeon).", "rev-vdW-DF2 relaxation of a slab in our DFT code (84 atoms): 23 s on 16 vCPUs (AMD EPYC).", "rev-vdW-DF2 single point on a slab in our DFT code, with a search for lower electronic states, 3 runs (84 to 90 atoms): 35 to 324 s each on 16 vCPUs (AMD EPYC, Intel Xeon).", "r²SCAN+rVV10 single point on a slab in our DFT code, with a search for lower electronic states, 2 runs (84 to 90 atoms): 126 to 251 s each on 16 vCPUs (AMD EPYC, Intel Xeon).", "optB88-vdW single point on a slab in our DFT code, with a search for lower electronic states, 2 runs (84 to 90 atoms): 63 to 156 s each on 16 vCPUs (Intel Xeon).", "RPBE single point on a slab in our DFT code, with a search for lower electronic states, 2 runs (84 to 90 atoms): 25 to 101 s each on 16 vCPUs (AMD EPYC, Intel Xeon).", "searches for saddles and their ends with a learned potential, and not DFT (90 atoms): 27 s on one shared H100.", "rev-vdW-DF2 force constants of an adsorbate by finite differences in our DFT code (90 atoms): 860 s on 16 vCPUs (AMD EPYC)."]}